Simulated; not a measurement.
{"formula": "BiCuOTe", "space_group": "P4/nmm", "property": "vacancy", "of": {"defect": "Cu vacancy", "charge": 0}, "method": {"name": "r²SCAN supercell, relaxed in a fixed cell", "program": "dft", "known_error": "In 25 pure metals the vacancy's energy was 0.3 eV from the measured one on average and up to 1.1 eV off, and five vacancies other than O's in compounds with a gap were 0.2 to 1.1 eV too low; no alloy or metallic compound was checked, and of magnetic compounds only two oxides, whose O vacancies were 0.3 and 0.9 eV too high."}, "notes": ["It is in a supercell of 64 atoms that repeats every 11.4 Å.", "This functional tends to spread holes that may really be localised, with a distortion and a deep level, and no starting structure was made to localise a single one.", "Only the neutral defect was calculated, though in a crystal with a gap a charged one may cost less.", "The values leave out spin–orbit coupling.", "The remaining notes are on the crystal's structure and ground state.", "r²SCAN puts Cu's and Ag's filled d levels too high, so such a compound's gap is typically 0.6 to 1.1 eV too narrow, and can close."], "caution": "Some of these results are doubtful; see the notes after them.", "structure": {"origin_choice": 2, "cell": {"a": 4.026, "c": 9.644}, "sites": [["Bi", "2c", 0.25, 0.25, 0.3741], ["Cu", "2a", 0.75, 0.25, 0], ["O", "2b", 0.75, 0.25, 0.5], ["Te", "2c", 0.25, 0.25, 0.8219]], "relaxed_in": "r²SCAN", "starting_structure": "a calculated one from the Materials Project"}, "values": {"formation_energy_with_its_atom_put_in_its_element_eV": -0.24, "the_same_with_no_atom_moved_eV": -0.16, "element_as": "fcc Cu (space group Fm-3m)", "change_of_net_moment_muB": null}, "ground_state": {"method": "r²SCAN", "program": "dft", "energy_above_hull_meV_per_atom": 24, "magnetic_order": "none"}, "notes_on_the_results": {"notes": ["Since its energy is below zero, the perfect crystal would give up some Cu to the element.", "Relaxing moves the nearest atoms: 4 Te by 0.03 Å inwards; 4 Cu by 0.03 Å outwards.", "It has no moment in this cell, where both spins share an odd number of electrons equally, though a lone vacancy would have at least one unpaired. The crystal's gap in r²SCAN is 0.06 eV, and the vacancy leaves 1.0 holes in the valence band or near it. Electrons or holes crowd the band of so small a cell, and an estimate of that, 0.12 eV, has been taken off the energy. Even so, the vacancy's energy can lie 0.5 eV from a lone one's.", "A learned potential (PET-OMat) gave DFT its first guess, and found no other low minimum by pushing the atoms around this vacancy.", "The remaining notes are on the crystal's structure and ground state.", "Spin–orbit coupling takes the ground state's density of states at the Fermi level from 0.00 to 0.04 per eV per atom."]}, "run_times": {"this_property": ["The learned potential PET-OMat, relaxations of a supercell with a vacancy (63 atoms, 1 defect position): 33 s on 16 vCPUs (AMD EPYC).", "r²SCAN relaxation in a fixed cell, 2 runs (16 k-points, 6 steps): 26 s (63 atoms) and 41 s (64 atoms) on 16 vCPUs (AMD EPYC).", "r²SCAN single point, 4 runs (63 atoms): from 27 s (16 k-points) to 93 s (5×5×5 k-mesh) on 16 vCPUs (AMD EPYC), summing to 3.7 min.", "r²SCAN single point, 2 runs (8 atoms): 6 s (128 k-points) and 19 s (1,000 k-points) on 4 vCPUs (AMD EPYC).", "Together these used 87 vCPU-minutes.", "Its runs, timed or not, include those on the perfect crystal, but not any shared ones behind its element's energy."]}}